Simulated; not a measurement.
{"film": "Ir", "face": "Ir(100)", "precursor": "Ir(C2H4)2(acac)", "co_reactants": ["NH3"], "abbreviations": {"Hacac": "acetylacetone (enol), C5H8O2", "acac": "acetylacetonate, C5H7O2"}, "about": "A calculated cycle of thermal atomic layer deposition (ALD), in growth on one face of the film itself, so it says nothing of nucleation on another material. Its values are calculated, and use a measurement only where they say so. The precursor and the process may never have been tried, and volatility wasn't calculated. * marks an adsorbed species, (g) a gas and (s) a solid. Formulas show which atoms are joined, and no multiple bonds.", "caveat": "In rev-vdW-DF2's tests of this slab with Cl, CO and an adatom, a finer k-mesh than the energies' moved an energy of adsorption by up to 0.009 eV (0.5%), a wider cell (where the site was the same) by 0.02 eV (0.9%), and more held layers by 0.06 eV (3.3%), where the percentages are of those energies' mean size. This face is as it was cut. A real clean Ir(100) takes on a denser, nearly hexagonal top layer, which many adsorbates undo, and which wasn't calculated.", "series": ["Thermal ALD on Ir(100) with NH3, in which the metal's precursor changes", "Thermal ALD on Ir(100) from Ir(C2H4)2(acac), in which the co-reactant changes", "Thermal ALD from Ir(C2H4)2(acac) and NH3, in which the film or its face changes"], "conditions": "Ir(C2H4)2(acac) at 10 Pa for 2 s, then NH3 at 100 Pa for 10 s, each followed by 5 s in vacuum.", "method": {"slab": "The slab was cut from the crystal at rev-vdW-DF2's lattice (a = 3.859 Å), and is 7.7 Å thick, with its lowest 60% of atoms held. In rev-vdW-DF2 its surface energy is 22% above that of the lowest face that was tried, (111).", "dft": "Plane-wave PAW DFT in our DFT code. Each adsorbed fragment and each step was calculated alone on a slab about 11 to 14 Å wide. Learned potentials proposed poses and paths, and rev-vdW-DF2 gave the structures and the adsorbates' harmonic vibrations. r²SCAN+rVV10, optB88-vdW and RPBE are single points on those. optB88-vdW is close kin to rev-vdW-DF2, so their agreement shows little. RPBE has no dispersion, and can leave a molecule unbound on those structures, which acts as a false barrier to its landing, so its kinetics means little for bulky precursors.", "network": "The steps were listed by rule: the loss of each ligand, the scissions of small fragments, chosen transfers of H and of ligands, and the ways to volatile products. A step outside that list may be faster. A metal complex or silane that any of our cycles doses is taken only in the pose in which it lands, even where a step makes it on the face. Some have a form that is lower by 0.2 to about 2 eV, so such a step can be far too slow. A larger ligand breaks down only by the one or two routes that a rough search with the learned potential PET-MAD found easiest, and takes H in one order. That choice matters: for one Ru precursor, adding other cycles' carbon fragments cut the growth 7 to 600 times, and the precursor's own deposition thousands of times.", "rates": "Harmonic transition-state theory, on the adsorbates' own modes less a saddle's lowest, with those under 50 cm⁻¹ raised to that, and ideal gases with their full entropy. There's no tunnelling, and equivalent paths count once. Diffusion and a molecule's landing in its adsorbed state are assumed to have no barrier. An atom joins or leaves a solid, with no barrier, as a bare adatom. On a flat face a lone one usually lies well above the solid, so the last ligand may leave more easily at a real step or island. A metal atom can also do so with one of the face's O, as at a kink, and in a further run with one halogen. Either can give etching, which may or may not be real. Where DFT's layers of a compound film's own elements, or of Al or Zn, gather into islands, atoms also pass straight between those and the solids, which can speed etching as well as growth, though a step's values are a lone adatom's. Other atoms first have to leave theirs.", "simulation": "Our own mean-field rate equations, with 15 sites a nm² and nothing fitted to measurements, ran from the clean face for up to 100 cycles. Residues can go on building up for thousands, so even a growth that isn't marked as still changing may later fall, or stop. By-products never return, one with a metal, Si or B but no C or H leaves no faster than its vapour pressure in that functional allows (where it isn't also a reactant, and the calculated solids and 100 Pa of O2 can make it up; RPBE's is often many powers of ten above the others', and can give false etching), and the face keeps its structure. In a cycle, residues stay on top and block the face, and a solid that their chemical potentials favour is only noted. The precursor was also run by itself, on the steps that all its cycles on this face share, and once more with its metal's carbides, nitrides, oxides and phosphides free to grow and one atomic layer of the film within reach. Any carbon of its own can also become graphite, with no barrier, in a third such run, and in no other. In those three its own O, and its N except on a nitride, are crowded as its other fragments are. No other solid has a surface of its own, so the model can miss the growth of an oxide that ends a real window. The cycles ended sooner only where they repeated exactly, or were very slow to integrate. Any others are marked as still changing if their deposit varied by over 5% plus 0.005 atoms a nm² in the last 30, unless they swing. A swing's mean can depend on the time steps. Bare foreign adatoms that are under 1e-20 a site name no solid, unless the face also holds islands of them, or bare carbon chains.", "crowding": "A fragment's binding weakens as in DFT's layers of it, or of one with the same two or more atoms other than H, and steeply beyond the densest, which a small cell can make too sharp for a large ligand. Any other, and NH3, is raised by the layer's spreading pressure times its van der Waals footprint, and if it's volatile by at most its binding. Any attraction in DFT's layers is left out, unless single atoms gather into islands. A gas with a calculated vapour pressure counts as volatile above 1e-4 Pa, a sharp switch that can itself start or stop the growth. Only this cycle's own layers lend their curves, so another cycle on this face may crowd the same fragment differently. A molecule that may lie on top of the layer takes almost no room, so one that evaporates slowly can pile up past a layer. A metal complex's saddle is raised as its reactants are, and any other by the mean of its two sides. There are no hydrogen bonds between unlike species, so NH3 and H2O are hindered too much. In 5678 of our rev-vdW-DF2 calculations of a fragment or a saddle in a layer of another, made after this rule was chosen, the mean rise was 0.52 eV, and 0.80 eV by this rule, whose mean error was 0.50 eV (77% of the rises' mean size). 40% of those layers were of O, CO, Cl or F, and 75% on pure metals. A full layer can jam, since a step's products need their whole size in it, which can give a false lack of growth. Growth can be very sensitive to those sizes: making one residue 7% smaller cut one cycle's a hundredfold, and giving fragments that differ only in H their own sizes, in place of one, moved some onsets by over 200 K, in several functionals alike. The model also assumes that H crowds only H, that bare metal atoms crowd only each other, that a co-reactant's own O, N, halogen, Si, B, Al or Zn species crowd only each other (but for O beside a halide or oxide precursor), and that all the rest crowd each other. In DFT's layers those groups do crowd each other. The assumption stands in for a real layer's defects and for reactions on top of it, so the groups' amounts can add up to more than a real face holds. One further run has a single group. Where a layer was calculated in two cells, and its lone fragment binds more strongly in the wider one than in the narrower, that gain is left out, as is any smaller repulsion."}, "checks_against_measurements": ["This model missed our pass mark against published processes (70% of each outcome right, and temperatures within 50 K, better than guessing their median and 75% in order). So did an earlier version, whose cases guided its changes. It ran at its own doses, on flat faces, and is fitted to no case, but wasn't built blind to any. Growth counted, self-limited or not, at any temperature that the paper tried, unless one foreign solid stayed favoured. The figures are rev-vdW-DF2's. Its new cases are too few for a pass. Of 6 processes that grew the metal, it grew it in 3, but all of those are just old cases with one more dose. In 6 that grew an oxide or a nitride, it grew no metal, but nothing else either. For 7 precursors, its temperatures of decomposition were a mean 219 K from the published ones (42% of the absolute temperature; +162 K with its sign), or 120 K (23%; +40 K) if their carbon can become graphite, against 85 K for guessing their median. Many of the published ones are only upper bounds, and one is disputed. On the old cases, which are no test of the changes, it grew the metal in 19 of the 24 that did (RPBE in 4, and rev-vdW-DF2 in 2 if every adsorbate crowds every other), and wrongly in 3 of the 11 that didn't. It was off by 78 K (16%; +58 K) in 18 lowest reported temperatures of growth, against 47 K for guessing, and by 267 K (50%; +255 K) in 8 of decomposition, or 126 K (24%; +37 K) with graphite, against 86 K. Temperatures outside 50 to 650 °C count as those ends, and without graphite 9 of the 15 precursors didn't decompose below 650 °C. Most of the processes that grew the metal burn the ligands of Ru, Rh or Ir, and none confirms the model's growth from a chloride, or of a silicide or an aluminide.", "The model also missed our pass mark on published processes for Co, Cu, Ni, Pt, W and four nitrides, with no silicide or aluminide among them. They were listed beforehand, but the model was then changed after runs on closely related cycles, and a few weren't calculated. In rev-vdW-DF2 it grew the metal in 13 of 15 that did (7 if every adsorbate crowds every other, and 4 in RPBE), though two of those were only a Cu precursor's own decomposition. The count stayed at 13 until more of nitrogen's steps were added, which made it 14, but that came after these results had been seen, so the gain is no test. It grew the metal in just 2 of 12 more that had been set aside as poorer tests. It grew a conducting nitride in 2 of 10 that did, and only from 450 °C. Of 28 that gave an oxide, another nitride or nothing, it wrongly grew the conductor in 11 (4 with that crowding), and nothing in 14. With O₂ or O₃ as the only co-reactant, all 12 processes of Co, Cu, Ni and W really gave oxides, but it gave the metal in 7. It was off by a mean 122 K (23% of the absolute temperature; +89 K with its sign) in 11 lowest reported temperatures of growth, most of all on the nitrides, against 79 K for guessing their median. In 11 temperatures of decomposition, many only bounds and none on Cu or Ni, it was off by 264 K (51%; +264 K), or 135 K (26%; +84 K) with graphite, against 66 K. Those figures count as 650 °C the 2 that didn't grow below that, and the 7 that didn't decompose (1 with graphite).", "Against the tabulated enthalpies of 26 whole reactions of 12 precursors (halides, carbonyls and RuO₄), for each molecule of precursor, the mean absolute error was 1.57 eV (47% of the mean size) in rev-vdW-DF2, 1.59 (47%) in r²SCAN+rVV10, 1.94 (57%) in optB88-vdW and 1.76 (52%) in RPBE. Every one was too far uphill in every method, so the methods' spread doesn't show this error. VASP repeated three of them in all but RPBE, and was a further 0.05 to 0.36 eV uphill (2% to 13% of the error). In rev-vdW-DF2, 93 differences between them of over 0.3 eV (5.1 on average) were 15% off, and 95% had the right sign. So rev-vdW-DF2 missed our pass mark (0.5 eV and 15%). For 3 that burn two precursors' ligands, the mean absolute error was 5.53 eV (8.9% of the mean size) in rev-vdW-DF2, 4.46 (7.1%) in r²SCAN+rVV10, 5.67 (9.1%) in optB88-vdW and 4.88 (7.8%) in RPBE. So rev-vdW-DF2 missed our pass mark (the same).", "Against 15 barriers of small molecules on Ru, Rh, Ir and NiAl, derived from measurements (three are those of functionals that match molecular beams, one of them RPBE), the mean absolute error was 0.41 eV (46% of the mean size) in rev-vdW-DF2, 0.50 (55%) in r²SCAN+rVV10, 0.35 (39%) in optB88-vdW and 0.16 (18%) in RPBE. On average rev-vdW-DF2 put the 7 from the gas 0.56 eV (77%) too low, the 5 splittings on the surface 0.29 eV (31%) too low and the 3 recombinations 0.28 eV (22%) too high. In rev-vdW-DF2, 29 differences between them of over 0.2 eV (0.87 on average) were 58% off, and 86% had the right sign. So rev-vdW-DF2 missed our pass mark (0.2 eV and 25%, with differences under 50% off and 85% right in sign). RPBE met it. Trends between faces are barely tested. No measured case had a halogen, a precursor or a large ligand, or was on Mo or a silicide.", "Against 9 binding energies of H, O and small molecules on Ru, Rh and Ir, derived from measurements, the mean absolute error was 0.33 eV (29% of the mean size) in rev-vdW-DF2, 0.49 (43%) in r²SCAN+rVV10, 0.33 (29%) in optB88-vdW and 0.29 (25%) in RPBE. In rev-vdW-DF2, all of them were too strong. RPBE's error is mostly that of NH₃ and two alkanes, which it binds too weakly or not at all. In rev-vdW-DF2, 7 differences between them of over 0.2 eV (0.61 on average) were 25% off, and 100% had the right sign. So rev-vdW-DF2 missed our pass mark (0.2 eV and 25%, with differences under 50% off and 85% right in sign). Trends between faces are barely tested. No measured case had a halogen, a precursor or a large ligand, or was on Mo or a compound."], "this_network": {"fragments": 83, "steps": {"with a saddle": 121, "with no saddle on their lowest proposed path": 3, "with an estimated top": 1, "dropped, since a fragment of theirs falls apart by itself": 1, "left out for want of a value": 1}, "layers": 18, "left_out": ["C2H5* → CH3* + CH2*"]}, "how_steps_are_given": "Each functional's list is the reaction energy and the barrier (electronic, in eV), and log10 of the rate constant per second at 200, 300 and 400 °C. All are for the bare face, and count from reactants that lie apart, so crowding changes them. A rate is the constant times each reactant's coverage, and a landing's is for one site at its dose's pressure. The bonds and the prefactor are rev-vdW-DF2's, and the prefactor goes with the electronic barrier at 300 °C. The lists of fastest steps rank only scissions, chosen transfers and desorption, and not additions or most other reverse steps, which may be faster.", "cycle": {"simulation": "rev-vdW-DF2's at 375 °C", "outcome": "self-limited growth", "its last cycle's balance for each Ir atom, to two figures, without traces but with side reactions, which an endless supply of gas can make huge": "Ir(C2H4)2(acac)(g) + 6.2e+06 NH3(g) → Ir(s) + 0.73 C2H4(g) + 0.18 CO2(g) + 5.2 HCN(g) + 1.4 CO(g) + 9.3e+06 H2(g) + 3.1e+06 N2(g) + 0.73 CH4(g) + 0.2 H2O(g)", "route": "One closed route along that cycle's net flows, for one unit of Ir. Others run beside it, so its net reaction needn't be the balance.", "net": {"reaction": "Ir(C2H4)2(acac)(g) + 3 NH3(g) → Ir(s) + 2 C2H4(g) + 3 HCN(g) + 2 CO(g) + 13/2 H2(g)", "electronic energy, and free energy at 200, 300 and 400 °C with each gas at 1 bar, in eV": {"rev-vdW-DF2": [9.33, 1.24, -0.08, -1.42], "r²SCAN+rVV10": [10.5, 2.42, 1.09, -0.25], "optB88-vdW": [8.94, 0.85, -0.47, -1.81], "RPBE": [8.22, 0.13, -1.2, -2.53]}, "agreement": "The functionals disagree on the sign at 300 °C, where they differ by up to 2.29 eV, or 323% of its mean size.", "by_other_methods": {"about": "Enthalpy at 298 K, partly from measurement. The gases and the solid's free atoms are in each method, in Gaussians, with rev-vdW-DF2's vibrations. The atoms condense by their elements' measured enthalpies of sublimation (CRC Handbook, 2000), and a compound forms from its elements in rev-vdW-DF2. It has no spin–orbit coupling, whose lowering of a heavy atom would put deposition further downhill. No rate or simulation uses it. Against the tabulated enthalpies of 12 reductions of gaseous halides and oxides by H₂, the mean absolute error was 0.46 eV (20% of the mean size) in ωB97M-V, 0.55 (23%) in ωB97M(2) and 0.35 (15%) in CCSD(T). So ωB97M-V missed our pass mark (0.5 eV and 15%). On the 26 reactions by which the slabs' methods were checked, the mean absolute error was 0.72 eV (21% of the mean size) in ωB97M-V, 0.85 (25%) in ωB97M(2) and 0.32 (9.4%) in CCSD(T). On the 3 that burn ligands, the mean absolute error was 1.68 eV (2.7% of the mean size) in ωB97M-V, 1.68 (2.7%) in ωB97M(2) and 0.32 (2.1%) in CCSD(T) (on the 1 that gave a value). No scored case had Rh or Ir.", "enthalpy_at_25_°C_eV": {"CCSD(T)": 6.88, "ωB97M-V": 7.28, "ωB97M(2)": 7.64}}}, "doses": [{"dose": "Ir(C2H4)2(acac)", "sum": "Ir(C2H4)2(acac)(g) → Ir(s) + 2 CO(g) + 13/2 H2(g) + 2 CHC* + 3 C*", "steps": [{"step": "Ir(C2H4)2(acac)(g) → Ir(C2H4)2(acac)*", "rev-vdW-DF2": [-3.59, 0.0, 3.6, 3.6, 3.6], "r²SCAN+rVV10": [-4.29, 0.0, 3.6, 3.6, 3.6], "optB88-vdW": [-3.46, 0.0, 3.6, 3.6, 3.6], "RPBE": [-0.67, 0.0, 3.6, 2.8, 1.9]}, {"step": "Ir(C2H4)2(acac)* → Ir(CH2CH)(C2H4)(acac)* + H*, with no saddle by assumption", "note": "Many starts of Ir(C2H4)2(acac)* fell apart as they relaxed on the learned potential PET-MAD, so the simulation lets it split and rejoin with no saddle, beside any path that has one. DFT didn't test that.", "reaction_energy_eV": {"rev-vdW-DF2": -1.26, "r²SCAN+rVV10": -1.39, "optB88-vdW": -1.16, "RPBE": -1.19}}, {"step": "Ir(CH2CH)(C2H4)(acac)* → Ir(CH2CH)(acac)* + C2H4*", "note": "Its top is the highest of several saddles.", "rev-vdW-DF2": [-0.13, 6.9, 7.9, 8.7], "r²SCAN+rVV10": [-0.19, 0.64, 6.2, 7.4, 8.2], "optB88-vdW": [-0.1, 0.53, 7.3, 8.3, 9.0], "RPBE": [-0.11, 0.64, 6.1, 7.3, 8.1], "bonds_at_the_saddle": "Ir–C 2.13 Å", "log10_prefactor": 13.0}, {"step": "Ir(CH2CH)(acac)* → Ir(acac)* + CH2CH*", "rev-vdW-DF2": [-0.27, 0.72, 7.0, 8.3, 9.2], "r²SCAN+rVV10": [-0.29, 0.78, 6.4, 7.8, 8.8], "optB88-vdW": [-0.19, 0.69, 7.3, 8.6, 9.4], "RPBE": [-0.1, 0.55, 8.9, 9.8, 10.5], "bonds_at_the_saddle": "Ir–C 2.45 Å", "log10_prefactor": 14.7}, {"step": "Ir(acac)* → Ir(CH3C(O)CHC(CH2)O)* + H*", "rev-vdW-DF2": [-0.5, 0.59, 7.9, 8.8, 9.4], "r²SCAN+rVV10": [-0.65, 8.1, 9.0, 9.5], "optB88-vdW": [-0.48, 0.68, 7.0, 8.0, 8.7], "RPBE": [-0.4, 0.7, 6.7, 7.8, 8.6], "bonds_at_the_saddle": "C–H 1.44 Å", "log10_prefactor": 14.0}, {"step": "Ir(CH3C(O)CHC(CH2)O)* → Ir* + CH3C(O)CHC(CH2)O*", "rev-vdW-DF2": [0.03, 0.71, 5.3, 6.6, 7.5], "r²SCAN+rVV10": [0.0, 0.73, 5.0, 6.3, 7.3], "optB88-vdW": [0.08, 0.69, 5.4, 6.7, 7.6], "RPBE": [0.24, 0.73, 5.0, 6.3, 7.3], "bonds_at_the_saddle": "Ir–O 3.24 Å", "log10_prefactor": 12.8}, {"step": "CH3C(O)CHC(CH2)O* → CH2C(O)CHC(CH2)O* + H*", "rev-vdW-DF2": [-0.48, 0.58, 8.0, 8.9, 9.6], "r²SCAN+rVV10": [-0.62, 0.52, 8.6, 9.4, 10.0], "optB88-vdW": [-0.43, 0.65, 7.3, 8.4, 9.1], "RPBE": [-0.36, 0.66, 7.2, 8.2, 9.0], "bonds_at_the_saddle": "C–H 1.30 Å", "log10_prefactor": 14.1}, {"step": "CH2C(O)CHC(CH2)O* → CH2C(O)CHC(CH)O* + H*", "rev-vdW-DF2": [-0.07, 0.61, 7.9, 8.8, 9.5], "r²SCAN+rVV10": [-0.11, 0.63, 7.7, 8.7, 9.4], "optB88-vdW": [0.02, 0.7, 6.9, 8.0, 8.8], "RPBE": [-0.08, 0.6, 8.0, 8.9, 9.5], "bonds_at_the_saddle": "C–H 1.48 Å", "log10_prefactor": 14.2}, {"step": "CH2C(O)CHC(CH)O* → CHC(O)CHC(CH)O* + H*", "rev-vdW-DF2": [-0.12, 0.56, 8.4, 9.2, 9.8], "r²SCAN+rVV10": [-0.15, 0.59, 8.1, 9.0, 9.6], "optB88-vdW": [-0.04, 0.66, 7.4, 8.4, 9.1], "RPBE": [-0.14, 0.55, 8.6, 9.4, 9.9], "bonds_at_the_saddle": "C–H 1.48 Å", "log10_prefactor": 14.2}, {"step": "CHC(O)CHC(CH)O* → CHC(O)CC(CH)O* + H*", "note": "Its lowest proposed path had no saddle. Any further barrier is the height of a pose on that path over the lowest one.", "rev-vdW-DF2": [-0.39, 9.4, 10.3, 10.9], "r²SCAN+rVV10": [-0.35, 0.65, 8.4, 9.5, 10.3], "optB88-vdW": [-0.41, 0.55, 9.5, 10.4, 11.0], "RPBE": [-0.75, 0.19, 13.0, 13.1, 13.1], "log10_prefactor": 15.2}, {"step": "CHC(O)CC(CH)O* → CHC(O)CCO* + CH*", "rev-vdW-DF2": [-0.16, 0.84, 5.0, 6.5, 7.6], "r²SCAN+rVV10": [-0.24, 0.83, 5.1, 6.6, 7.6], "optB88-vdW": [-0.07, 0.82, 5.2, 6.7, 7.7], "RPBE": [-0.16, 0.84, 4.9, 6.5, 7.5], "bonds_at_the_saddle": "C–C 2.19 Å", "log10_prefactor": 13.9}, {"step": "CHC(O)CCO* → CHC(C)O* + CO*", "rev-vdW-DF2": [-0.79, 0.41, 9.1, 9.9, 10.4], "r²SCAN+rVV10": [-0.94, 0.37, 9.5, 10.2, 10.7], "optB88-vdW": [-0.84, 0.41, 9.2, 9.9, 10.4], "RPBE": [-0.95, 0.41, 9.1, 9.8, 10.4], "bonds_at_the_saddle": "C–C 1.88 Å", "log10_prefactor": 13.5}, {"step": "CHC(C)O* → CCO* + CH*", "rev-vdW-DF2": [-1.02, 0.78, 5.9, 7.3, 8.3], "r²SCAN+rVV10": [-1.13, 0.82, 5.5, 7.0, 8.0], "optB88-vdW": [-0.9, 0.75, 6.2, 7.6, 8.5], "RPBE": [-0.99, 0.79, 5.8, 7.2, 8.2], "bonds_at_the_saddle": "C–C 2.17 Å", "log10_prefactor": 14.2}, {"step": "C2H4* → CH2CH* + H*", "rev-vdW-DF2": [-0.41, 0.29, 11.2, 11.4, 11.5], "r²SCAN+rVV10": [0.18, 12.3, 12.3, 12.3], "optB88-vdW": [-0.24, 0.45, 9.4, 10.0, 10.3], "RPBE": [-0.2, 0.47, 9.2, 9.8, 10.2], "bonds_at_the_saddle": "C–H 1.47 Å", "log10_prefactor": 13.9}, {"step": "CH2CH* → C2H2* + H*", "times": "2", "rev-vdW-DF2": [-0.76, 0.27, 10.6, 11.0, 11.4], "r²SCAN+rVV10": [-0.83, 0.22, 11.0, 11.4, 11.7], "optB88-vdW": [-0.77, 0.27, 10.5, 11.0, 11.3], "RPBE": [-0.74, 0.26, 10.6, 11.1, 11.4], "bonds_at_the_saddle": "C–H 1.44 Å", "log10_prefactor": 13.4}, {"step": "CCO* → CO* + C*", "rev-vdW-DF2": [-0.96, 0.61, 6.7, 7.8, 8.5], "r²SCAN+rVV10": [-1.12, 0.61, 6.7, 7.8, 8.5], "optB88-vdW": [-0.95, 0.65, 6.3, 7.4, 8.2], "RPBE": [-1.0, 0.6, 6.8, 7.8, 8.5], "bonds_at_the_saddle": "C–C 1.79 Å", "log10_prefactor": 13.1}, {"step": "C2H2* → CHC* + H*", "times": "2", "rev-vdW-DF2": [0.21, 0.94, 4.5, 6.1, 7.2], "r²SCAN+rVV10": [0.11, 0.92, 4.7, 6.2, 7.3], "optB88-vdW": [0.27, 1.0, 3.9, 5.6, 6.8], "RPBE": [0.26, 0.98, 4.1, 5.7, 6.9], "bonds_at_the_saddle": "C–H 1.47 Å", "log10_prefactor": 14.3}, {"step": "CO* → CO(g)", "times": "2", "rev-vdW-DF2": [2.24, 2.24, -7.5, -3.5, -0.7], "r²SCAN+rVV10": [2.48, 2.48, -10.0, -5.6, -2.5], "optB88-vdW": [2.2, 2.2, -7.1, -3.2, -0.4], "RPBE": [1.87, 1.87, -3.6, -0.3, 2.0], "log10_prefactor": 16.2}, {"step": "CH* → C* + H*", "times": "2", "rev-vdW-DF2": [0.09, 1.03, 3.5, 5.2, 6.5], "r²SCAN+rVV10": [0.01, 1.06, 3.3, 5.0, 6.3], "optB88-vdW": [0.13, 1.09, 2.9, 4.8, 6.1], "RPBE": [0.14, 1.08, 3.0, 4.8, 6.1], "bonds_at_the_saddle": "C–H 1.46 Å", "log10_prefactor": 14.3}, {"step": "2 H* → H2*, with no saddle by assumption", "times": "13/2", "note": "Many starts of H2* fell apart as they relaxed on the learned potential PET-MAD, so the simulation lets it split and rejoin with no saddle, beside any path that has one. DFT didn't test that.", "reaction_energy_eV": {"rev-vdW-DF2": 1.24, "r²SCAN+rVV10": 1.51, "optB88-vdW": 1.13, "RPBE": 1.04}}, {"step": "H2* → H2(g)", "times": "13/2", "rev-vdW-DF2": [0.05, 0.05, 11.7, 11.6, 11.6], "r²SCAN+rVV10": [0.07, 0.07, 11.5, 11.5, 11.4], "optB88-vdW": [0.06, 0.06, 11.5, 11.5, 11.5], "RPBE": [-0.03, 0.0, 12.6, 12.3, 12.2], "log10_prefactor": 12.1}, {"step": "Ir* → Ir(s)", "reaction_energy_eV": {"rev-vdW-DF2": -0.85, "r²SCAN+rVV10": -0.91, "optB88-vdW": -0.74, "RPBE": -0.7}}]}, {"dose": "NH3", "sum": "3 NH3(g) + 2 CHC* + 3 C* → 2 C2H4(g) + 3 HCN(g)", "steps": [{"step": "NH3(g) → NH3*", "times": "3", "rev-vdW-DF2": [-1.39, 0.0, 5.3, 5.2, 5.2], "r²SCAN+rVV10": [-1.55, 0.0, 5.3, 5.2, 5.2], "optB88-vdW": [-1.37, 0.0, 5.3, 5.2, 5.2], "RPBE": [-0.86, 0.0, 5.3, 5.2, 5.2]}, {"step": "NH3* → NH2* + H*", "times": "3", "rev-vdW-DF2": [-0.35, 1.06, 2.3, 4.0, 5.2], "r²SCAN+rVV10": [-0.46, 1.04, 2.5, 4.2, 5.3], "optB88-vdW": [-0.31, 1.11, 1.7, 3.5, 4.8], "RPBE": [-0.19, 1.21, 0.7, 2.7, 4.1], "bonds_at_the_saddle": "N–H 1.37 Å", "log10_prefactor": 13.3}, {"step": "NH2* → NH* + H*", "times": "3", "rev-vdW-DF2": [0.17, 1.25, 2.4, 4.4, 5.7], "r²SCAN+rVV10": [0.1, 1.32, 1.7, 3.7, 5.2], "optB88-vdW": [0.24, 1.3, 1.8, 3.9, 5.3], "RPBE": [0.3, 1.34, 1.5, 3.6, 5.1], "bonds_at_the_saddle": "N–H 1.49 Å", "log10_prefactor": 15.3}, {"step": "NH* → H* + N*", "times": "3", "rev-vdW-DF2": [0.27, 1.15, 2.8, 4.6, 5.9], "r²SCAN+rVV10": [0.26, 1.22, 2.0, 4.0, 5.4], "optB88-vdW": [0.3, 1.16, 2.7, 4.5, 5.8], "RPBE": [0.26, 1.09, 3.4, 5.1, 6.3], "bonds_at_the_saddle": "N–H 1.43 Å", "log10_prefactor": 14.7}, {"step": "CHC* + H* → C2H2*", "times": "2", "rev-vdW-DF2": [-0.21, 0.73, 5.1, 6.5, 7.4], "r²SCAN+rVV10": [-0.11, 0.81, 4.2, 5.8, 6.8], "optB88-vdW": [-0.27, 0.73, 5.1, 6.5, 7.4], "RPBE": [-0.26, 0.72, 5.2, 6.6, 7.5], "bonds_at_the_saddle": "C–H 1.47 Å", "log10_prefactor": 12.9}, {"step": "C2H2* + H* → CH2CH*", "times": "2", "rev-vdW-DF2": [0.76, 1.03, 2.0, 4.0, 5.3], "r²SCAN+rVV10": [0.83, 1.05, 1.8, 3.8, 5.2], "optB88-vdW": [0.77, 1.04, 2.0, 3.9, 5.3], "RPBE": [0.74, 1.0, 2.4, 4.3, 5.6], "bonds_at_the_saddle": "C–H 1.44 Å", "log10_prefactor": 13.1}, {"step": "CH2CH* + H* → C2H4*", "times": "2", "rev-vdW-DF2": [0.41, 0.69, 5.0, 6.4, 7.4], "r²SCAN+rVV10": [0.75, 4.4, 5.9, 6.9], "optB88-vdW": [0.24, 0.69, 5.1, 6.5, 7.4], "RPBE": [0.2, 0.67, 5.2, 6.6, 7.5], "bonds_at_the_saddle": "C–H 1.47 Å", "log10_prefactor": 12.5}, {"step": "C2H4* → C2H4(g)", "times": "2", "rev-vdW-DF2": [1.68, 1.68, -0.7, 2.3, 4.4], "r²SCAN+rVV10": [1.92, 1.92, -3.2, 0.2, 2.6], "optB88-vdW": [1.63, 1.63, -0.1, 2.8, 4.8], "RPBE": [0.92, 0.92, 7.4, 9.0, 10.1], "log10_prefactor": 17.1}, {"step": "C* + N* → CN*", "times": "3", "rev-vdW-DF2": [0.03, 1.57, -4.4, -1.4, 0.6], "r²SCAN+rVV10": [0.06, 1.68, -5.6, -2.4, -0.2], "optB88-vdW": [-0.06, 1.44, -2.9, -0.2, 1.7], "RPBE": [0.01, 1.53, -3.9, -1.0, 1.0], "bonds_at_the_saddle": "C–N 2.01 Å", "log10_prefactor": 12.4}, {"step": "CN* + H* → HCN*", "times": "3", "rev-vdW-DF2": [0.0, 0.71, 5.2, 6.6, 7.5], "r²SCAN+rVV10": [0.14, 0.79, 4.3, 5.8, 6.9], "optB88-vdW": [-0.03, 0.71, 5.2, 6.5, 7.5], "RPBE": [-0.03, 0.72, 5.2, 6.5, 7.5], "bonds_at_the_saddle": "C–H 1.44 Å", "log10_prefactor": 12.8}, {"step": "HCN* → HCN(g)", "times": "3", "rev-vdW-DF2": [2.28, 2.28, -6.6, -2.4, 0.5], "r²SCAN+rVV10": [2.52, 2.52, -9.1, -4.5, -1.3], "optB88-vdW": [2.14, 2.14, -5.0, -1.2, 1.6], "RPBE": [1.49, 1.49, 1.9, 4.6, 6.4], "log10_prefactor": 17.6}]}]}, "competing_reactions": {"fastest_steps_of_each_reactant_and_ligand": {"Ir(C2H4)2(acac)*": [{"step": "Ir(C2H4)2(acac)* → Ir(CH2CH)(C2H4)(acac)* + H*, with no saddle by assumption", "values": "as above"}, {"step": "Ir(C2H4)2(acac)* → Ir(C2H4)(acac)* + C2H4*", "rev-vdW-DF2": [-1.24, 0.16, 11.7, 12.0, 12.2], "r²SCAN+rVV10": [-1.31, 0.19, 11.3, 11.7, 12.0], "optB88-vdW": [-1.21, 0.15, 11.8, 12.1, 12.3], "RPBE": [-1.39, 0.16, 11.7, 12.0, 12.2], "bonds_at_the_saddle": "Ir–C 2.31 Å", "log10_prefactor": 13.4}, {"step": "Ir(C2H4)2(acac)* → Ir(C2H4)2* + acac*", "note": "Its top is the highest of several saddles.", "rev-vdW-DF2": [-1.17, 0.28, 10.8, 11.3, 11.6], "r²SCAN+rVV10": [-1.24, 0.29, 10.7, 11.2, 11.5], "optB88-vdW": [-1.1, 0.28, 10.9, 11.3, 11.7], "RPBE": [-1.34, 0.21, 11.5, 11.9, 12.1], "bonds_at_the_saddle": "Ir–O 2.42 Å", "log10_prefactor": 13.7}, {"step": "Ir(C2H4)2(acac)* → Ir(C2H4)2(acac)(g)", "rev-vdW-DF2": [3.59, 3.59, -18.5, -11.7, -7.1], "r²SCAN+rVV10": [4.29, 4.29, -25.9, -17.9, -12.3], "optB88-vdW": [3.46, 3.46, -17.1, -10.6, -6.1], "RPBE": [0.67, 0.67, 12.6, 13.1, 13.1], "log10_prefactor": 19.8}], "NH3*": [{"step": "NH3* + O* → NH2* + OH*", "rev-vdW-DF2": [-0.37, 0.52, 7.0, 7.8, 8.4], "r²SCAN+rVV10": [-0.47, 0.5, 7.2, 8.0, 8.6], "optB88-vdW": [-0.34, 0.52, 6.9, 7.8, 8.4], "RPBE": [-0.26, 0.56, 6.5, 7.4, 8.1], "bonds_at_the_saddle": "N–H 2.44 Å, H–O 0.98 Å", "log10_prefactor": 12.4}, {"step": "NH3* + NH* → 2 NH2*", "rev-vdW-DF2": [-0.52, 0.59, 6.5, 7.3, 8.0], "r²SCAN+rVV10": [-0.56, 0.65, 5.8, 6.8, 7.5], "optB88-vdW": [-0.54, 6.7, 7.5, 8.1], "RPBE": [-0.48, 0.56, 6.8, 7.6, 8.2], "bonds_at_the_saddle": "N–H 1.29 Å, N–H 1.31 Å", "log10_prefactor": 12.5}, {"step": "NH3* + N* → NH2* + NH*", "rev-vdW-DF2": [-0.62, 0.72, 5.0, 6.1, 6.8], "r²SCAN+rVV10": [-0.72, 0.77, 4.5, 5.6, 6.5], "optB88-vdW": [-0.61, 0.68, 5.4, 6.4, 7.1], "RPBE": [-0.44, 0.75, 4.7, 5.8, 6.6], "bonds_at_the_saddle": "N–H 1.16 Å, N–H 1.50 Å", "log10_prefactor": 12.4}, {"step": "NH3* → NH2* + H*", "values": "as above"}, {"step": "NH3* → NH3(g)", "rev-vdW-DF2": [1.39, 1.39, 1.6, 4.0, 5.6], "r²SCAN+rVV10": [1.55, 1.55, -0.1, 2.5, 4.3], "optB88-vdW": [1.37, 1.37, 1.8, 4.1, 5.7], "RPBE": [0.86, 0.86, 7.3, 8.6, 9.6], "log10_prefactor": 16.2}], "C2H4*": [{"step": "C2H4* → CH2CH* + H*", "values": "as above"}, {"step": "C2H4* → 2 CH2*", "rev-vdW-DF2": [-0.02, 1.13, 1.7, 3.7, 5.1], "r²SCAN+rVV10": [-0.1, 1.11, 2.0, 3.9, 5.3], "optB88-vdW": [0.02, 1.21, 1.0, 3.1, 4.6], "RPBE": [0.04, 1.25, 0.5, 2.7, 4.2], "bonds_at_the_saddle": "C–C 1.98 Å", "log10_prefactor": 13.7}, {"step": "C2H4* → C2H4(g)", "values": "as above"}], "acac*": [{"step": "acac* → CH3C(CH)O* + CH3CO*", "rev-vdW-DF2": [-0.74, 0.41, 9.0, 9.8, 10.3], "r²SCAN+rVV10": [-0.91, 0.4, 9.1, 9.8, 10.4], "optB88-vdW": [-0.71, 0.41, 9.0, 9.7, 10.3], "RPBE": [-0.7, 0.35, 9.7, 10.3, 10.8], "bonds_at_the_saddle": "C–C 1.95 Å", "log10_prefactor": 13.4}, {"step": "acac* → CH3C(O)CHC(CH2)O* + H*", "rev-vdW-DF2": [-0.56, 0.52, 7.8, 8.6, 9.1], "r²SCAN+rVV10": [-0.78, 0.38, 9.3, 9.8, 10.2], "optB88-vdW": [-0.48, 0.62, 6.8, 7.7, 8.4], "RPBE": [-0.16, 0.88, 4.0, 5.4, 6.4], "bonds_at_the_saddle": "C–H 1.34 Å", "log10_prefactor": 13.1}, {"step": "acac* + NH3* → Hacac* + NH2*", "rev-vdW-DF2": [-0.23, 0.98, 1.9, 3.6, 4.8], "r²SCAN+rVV10": [-0.27, 1.01, 1.5, 3.3, 4.6], "optB88-vdW": [-0.19, 0.97, 1.9, 3.6, 4.9], "RPBE": [-0.02, 1.09, 0.7, 2.6, 4.0], "bonds_at_the_saddle": "N–H 2.36 Å, O–H 0.99 Å", "log10_prefactor": 12.2}]}, "the_precursor_alone": {"about": "One dose and purge of the precursor on the clean face at 400 °C, in rev-vdW-DF2's simulation.", "gases_given_off_less_taken_up_per_nm2": {"H2(g)": 8.4, "CO(g)": 1.9, "Ir(C2H4)2(acac)(g)": -1.4, "H2O(g)": 0.4, "C2H4(g)": 0.35, "C2H2(g)": 0.34, "CO2(g)": 0.26}, "left_on_each_nm2": {"C*": 4.3, "CHC*": 1.7, "C2*": 0.75}, "doubt": "For its gases to leave at 400 °C, the model's crowding has to weaken their binding: C2H2's by at least 1.2 eV. On a real face they may stay, or react in another way.", "one_of_its_routes": "Ir(C2H4)2(acac)(g) → Ir(s) + 2 CO(g) + 13/2 H2(g) + 2 CHC* + 3 C*", "steps": [{"step": "Ir(C2H4)2(acac)(g) → Ir(C2H4)2(acac)*", "values": "as above"}, {"step": "Ir(C2H4)2(acac)* → Ir(CH2CH)(C2H4)(acac)* + H*, with no saddle by assumption", "values": "as above"}, {"step": "Ir(CH2CH)(C2H4)(acac)* → Ir(CH2CH)(acac)* + C2H4*", "values": "as above"}, {"step": "Ir(CH2CH)(acac)* → Ir(acac)* + CH2CH*", "values": "as above"}, {"step": "Ir(acac)* → Ir(CH3C(O)CHC(CH2)O)* + H*", "values": "as above"}, {"step": "Ir(CH3C(O)CHC(CH2)O)* → Ir* + CH3C(O)CHC(CH2)O*", "values": "as above"}, {"step": "CH3C(O)CHC(CH2)O* → CH2C(O)CHC(CH2)O* + H*", "values": "as above"}, {"step": "CH2C(O)CHC(CH2)O* → CH2C(O)CHC(CH)O* + H*", "values": "as above"}, {"step": "CH2C(O)CHC(CH)O* → CHC(O)CHC(CH)O* + H*", "values": "as above"}, {"step": "CHC(O)CHC(CH)O* → CHC(O)CC(CH)O* + H*", "values": "as above"}, {"step": "CHC(O)CC(CH)O* → CHC(O)CCO* + CH*", "values": "as above"}, {"step": "CHC(O)CCO* → CHC(C)O* + CO*", "values": "as above"}, {"step": "CHC(C)O* → CCO* + CH*", "values": "as above"}, {"step": "C2H4* → CH2CH* + H*", "values": "as above"}, {"step": "CH2CH* → C2H2* + H*", "times": "2", "values": "as above"}, {"step": "CCO* → CO* + C*", "values": "as above"}, {"step": "C2H2* → CHC* + H*", "times": "2", "values": "as above"}, {"step": "CO* → CO(g)", "times": "2", "values": "as above"}, {"step": "CH* → C* + H*", "times": "2", "values": "as above"}, {"step": "2 H* → H2*, with no saddle by assumption", "times": "13/2", "values": "as above"}, {"step": "H2* → H2(g)", "times": "13/2", "values": "as above"}, {"step": "Ir* → Ir(s)", "values": "as above"}]}, "by_thermodynamics": {"about": "Each reactant's most favourable overall reaction by itself or with the film, whatever its rate, among the calculated solids and this network's gases, by rev-vdW-DF2's free energy at 300 °C.", "Ir(C2H4)2(acac)": {"reaction": "Ir(C2H4)2(acac)(g) → Ir(s) + 17/4 C(s) + CO2(g) + 15/4 CH4(g)", "electronic energy, and free energy at 200, 300 and 400 °C with each gas at 1 bar, in eV": {"rev-vdW-DF2": [-4.35, -6.82, -7.28, -7.73], "r²SCAN+rVV10": [-4.37, -6.84, -7.31, -7.76], "optB88-vdW": [-4.28, -6.75, -7.21, -7.66], "RPBE": [-4.21, -6.68, -7.14, -7.59]}, "agreement": "The functionals agree on the sign at 300 °C, where they differ by up to 0.17 eV, or 2% of its mean size."}, "NH3": {"reaction": "NH3(g) → 3/2 H2(g) + 1/2 N2(g)", "electronic energy, and free energy at 200, 300 and 400 °C with each gas at 1 bar, in eV": {"rev-vdW-DF2": [0.84, -0.01, -0.12, -0.24], "r²SCAN+rVV10": [0.99, 0.14, 0.03, -0.09], "optB88-vdW": [0.77, -0.08, -0.19, -0.31], "RPBE": [0.8, -0.05, -0.16, -0.28]}, "agreement": "The functionals disagree on the sign at 300 °C, where they differ by up to 0.22 eV, or 176% of its mean size."}}, "decomposition_in_the_gas": {"method": "Single points in Gaussian bases in our DFT code, on PBE0-D3(BJ) structures, for the single steps that a search with the learned potential OrbMol-v2 found likeliest. Saddles have transition-state theory's rates, and bonds that break without one a ceiling, from rejoining at every collision. The rates are for 10 Pa of the vapour in 100 Pa of N2, and are forward ones alone, so less is lost where the products rejoin. Surfaces, chains and routes of several steps aren't counted, and can be far faster. Against 5 measured rates of silanes' and aluminium alkyls' eliminations at high pressure, the rates were off by a mean factor of 18.1 in ωB97M-V, 19.8 in PBE0-D3(BJ) and 86.0 in r²SCAN-D4. As free-energy barriers, in ωB97M-V, 8 differences between them of over 0.2 eV (0.68 on average) were 29% off, and 100% had the right sign. So ωB97M-V missed our pass mark (tenfold, with differences under 50% off and 85% right in sign). No transition metal's rate was checked, nor the slowing at low pressure. These rates aren't in the simulation.", "Ir(C2H4)2(acac)": {"no_result": "It isn't given here."}, "NH3": {"fastest_at_400_°C": "NH3 → NH2 + H", "log10 of a ceiling on the calculated channels' forward rate per second at 200, 300 and 400 °C": {"ωB97M-V": [-38.2, -29.6, -23.6], "PBE0-D3(BJ)": [-36.8, -28.6, -22.7], "r²SCAN-D4": [-36.3, -28.1, -22.3], "ωB97M(2)": [-38.4, -29.8, -23.8], "CCSD(T)": [-37.9, -29.4, -23.5]}}}}, "simulated_growth": {"about": "Simulated every 25 °C. Growth is the metal's atoms a nm² in the last cycle, and counts from 0.15. It's unlimited, as in chemical vapour deposition, if it's over 30 or if a dose of the precursor by itself still deposits over a quarter as much after 200 to 1,900 s of it, on the shared steps, which lack any traps or routes that this cycle's add. That deposit may then still be changing, by tenfold or more. What one reactant deposits otherwise is named at about that share, and etching is a net loss of the metal. Such rates assume an endless supply of gas. Self-limited growth needn't be saturated, since the cycle may clear the residues that stop a reactant by itself. A window is where growth is self-limited, the metal's share of the deposit is within 9 at.% of the film's, the precursor doesn't go on depositing with its residues, and no foreign solid is named. One is named only if it's favoured at the end of every dose (in unlimited growth, of the precursor's), among the elements and the incomplete set of compounds, nearly all binary, that were calculated. The face also has to hold over one atom a nm² of each of its foreign elements, even if only in whole ligands, so a solid may be favoured within a window too. Of several, the one that gains most for each of its atoms is named, though another may be more stable. Where the cycles swing, and no solid passes that test in all of them, one that passes it in over half of them is named. All four functionals put every checked deposition from a halide, a carbonyl or RuO4 too far uphill, by about half of its enthalpy's mean size, so a lack of growth, or etching, may be false even where they agree.", "doubt": "As the precursor lands, a ligand already lets go of much of its hold on the metal, so its binding includes that, and its first barriers aren't those of the whole molecule. Whether a search finds such a form is partly chance, and can make similar precursors' binding differ by over 2 eV. The precursor's carbon has no sink in the model's main runs, so any that stays shuts the face, and limits the growth by assumption. A lack of deposition by the precursor alone, or a window's upper end, is therefore no sign that it's stable. In the other limit, if its carbon can also become graphite with no barrier, which may be too easy, the precursor alone first goes on depositing at 175 °C in rev-vdW-DF2. Only bare C atoms and chains become graphite, so any other fragments can jam the face, and delay that by over 100 K. At 300 to 325 °C in optB88-vdW the cycles don't settle, but swing, and their mean is given. Such swings need the model's uniform layer, and may not be real. Whether rev-vdW-DF2 has a window rests on which adsorbates are assumed to crowd each other.", "rev-vdW-DF2": {"outcomes": {"50 to 300 °C": "no growth of Ir, with solid C favoured", "325 °C": "no growth of Ir", "350 to 650 °C": "self-limited growth"}, "°C": [100, 150, 200, 250, 300, 350, 400], "Ir in a cycle": [0, 0, 0, 0, 0.022, 0.54, 0.8], "Ir from the precursor alone, with no sink for its carbon": [0, 0, 0, 0, 0, 0, 0], "Ir from the precursor alone, if its residues can form solids, and its carbon graphite, with no barrier": [0, 0.046, 5.9, 26, 160, 2000, 14000], "still_changing_in_the_last_cycle": "175 °C", "C left in broken ligands by its first dose": [13, 13, 12, 10, 10, 10, 9.3], "at_325_°C_where_the_cycles_give_no_growth": {"left_on_each_nm2": {"C*": 6.2}, "most_limiting_step": "C* + N* → CN*, in the dose and purge of NH3. Its barrier on the bare face is 1.57 eV. Made ten times faster both ways, it raises the growth a few cycles later from 0.14 to 0.43, the most of 52 tried that pile up no residue. Over the last 20 of 200 more cycles the mean growth is 0.43 with that haste, and 0.14 without."}}, "r²SCAN+rVV10": {"outcomes": {"50 to 325 °C": "no growth of Ir, with solid C favoured", "350 °C": "no growth of Ir", "375 to 650 °C": "self-limited growth"}, "°C": [100, 150, 200, 250, 300, 350, 400], "Ir in a cycle": [0, 0, 0.009, 0.0063, 0.0089, 0.045, 0.4], "Ir from the precursor alone, with no sink for its carbon": [0, 0, 0, 0, 0, 0, 0], "Ir from the precursor alone, if its residues can form solids, and its carbon graphite, with no barrier": [0, 0.044, 0.81, 10, 25, 170, 2200], "C left in broken ligands by its first dose": [14, 14, 14, 12, 10, 10, 10], "at_350_°C_where_the_cycles_give_no_growth": {"left_on_each_nm2": {"C*": 6.6}, "most_limiting_step": "C* + N* → CN*, in the dose and purge of NH3. Its barrier on the bare face is 1.68 eV. Made ten times faster both ways, it raises the growth a few cycles later from 0.045 to 0.13, the most of 56 tried that pile up no residue. Over the last 20 of 200 more cycles the mean growth is 0.13 with that haste, and 0.045 without."}}, "optB88-vdW": {"outcomes": {"50 to 300 °C": "no growth of Ir, with solid C favoured", "325 to 650 °C": "self-limited growth"}, "°C": [100, 150, 200, 250, 300, 350, 400], "Ir in a cycle": [0, 0, 0, 0, 0.12, 0.99, 1.5], "Ir from the precursor alone, with no sink for its carbon": [0, 0, 0, 0, 0, 0, 0], "Ir from the precursor alone, if its residues can form solids, and its carbon graphite, with no barrier": [0, 0.019, 5.1, 14, 26, 250, 2800], "where_the_layer_swings_from_cycle_to_cycle_so_that_the_last_ones'_mean_is_given": "300 to 325 °C", "C left in broken ligands by its first dose": [12, 12, 11, 11, 11, 11, 9.0], "at_300_°C_where_the_cycles_give_no_growth": {"left_on_each_nm2": {"C*": 6.2, "CHC*": 0.15}}}, "RPBE": {"outcomes": {"50 to 375 °C": "no growth of Ir, with solid C favoured", "400 to 475 °C": "no growth of Ir", "500 to 650 °C": "self-limited growth"}, "°C": [100, 150, 200, 250, 300, 350, 400], "Ir in a cycle": [0, 0, 0, 0, 0, 0, 0.034], "Ir from the precursor alone, with no sink for its carbon": [0, 0, 0, 0, 0, 0, 0], "Ir from the precursor alone, if its residues can form solids, and its carbon graphite, with no barrier": [0, 0.02, 0.11, 0.076, 0.051, 0.039, 0.033], "C left in broken ligands by its first dose": [8.3, 7.5, 7.1, 6.2, 5.0, 3.8, 3.6], "at_400_°C_where_the_cycles_give_no_growth": {"left_on_each_nm2": {"C*": 4.1}, "most_limiting_step": "C* + N* → CN*, in the dose and purge of NH3. Its barrier on the bare face is 1.53 eV. Made ten times faster both ways, it raises the growth a few cycles later from 0.034 to 0.079, the most of 47 tried that pile up no residue. Over the last 20 of 200 more cycles the mean growth is 0.08 with that haste, and 0.034 without."}}, "rev-vdW-DF2, if every adsorbate crowds every other": {"50 to 625 °C": "no growth of Ir, with solid C favoured", "650 °C": "self-limited growth, with solid C favoured"}}, "one_simulated_cycle": {"about": "Cycle 4 of rev-vdW-DF2's simulation at 375 °C, on each nm². Only the largest amounts are given.", "doses": [{"dose": "Ir(C2H4)2(acac)", "gases_given_off_less_taken_up": {"H2(g)": 4.4, "CO(g)": 1.1, "Ir(C2H4)2(acac)(g)": -0.76, "C2H4(g)": 0.2, "H2O(g)": 0.15, "CO2(g)": 0.14, "C2H2(g)": 0.019}, "left_after_its_purge": {"C*": 5.1, "CHC*": 1.3, "C2*": 0.33}}, {"dose": "NH3", "gases_given_off_less_taken_up": {"H2(g)": 7000000, "NH3(g)": -4700000, "N2(g)": 2400000, "HCN(g)": 3.9, "CH4(g)": 0.55, "C2H4(g)": 0.35}, "left_after_its_purge": {"C*": 3.3}}]}, "simulated_window_up_to_400_°C": {"rev-vdW-DF2": "350 to 400 °C", "r²SCAN+rVV10": "375 to 400 °C", "optB88-vdW": "325 to 400 °C", "RPBE": "none", "agreement": "The functionals disagree on whether there is one.", "rev-vdW-DF2, if every adsorbate crowds every other": "none", "rev-vdW-DF2, if the steps whose tops weren't found have no barrier": "350 to 400 °C", "what the precursor's own deposition leaves of each window if its carbon can also become graphite with no barrier": {"rev-vdW-DF2": "none", "r²SCAN+rVV10": "none", "optB88-vdW": "none"}, "caveat": "Within rev-vdW-DF2's window, a long dose of the precursor by itself favours solid C. It might go on decomposing on that solid, which the model can't show, so a real window may end far lower.", "solids_within_a_cycle": "At 375 °C rev-vdW-DF2 favours solid C after Ir(C2H4)2(acac), by 1.10 eV an atom. The model keeps such atoms on top, for another dose to remove, so a real film may be less pure, or that solid."}}